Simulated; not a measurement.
{"formula": "Ca2Pt2Ge", "space_group": "Fdd2", "property": "relaxed structure and formation energy", "method": {"name": "r²SCAN", "program": "our DFT code", "known_error": "On alloys and other crystals with few anions or none in our tests, it missed measured formation enthalpies by 0.05 eV per atom and volumes by 1.5% on average. Its competing phases and elements may have used any of our builds. Put on one zero, their energies agreed within 0.13 meV per atom in nine of ten, but about one magnetic run in fifty ended in another state."}, "notes": ["A learned potential took the relaxation's first steps, and DFT finished it. No distortion of lower symmetry was looked for, except any that an order of spins or orbitals brings, so the crystal may be unstable against one.", "The values with spin–orbit coupling rest on a further run, with no atom moved. All the others leave it out. In our tests on six compounds, our DFT code and VASP differed by 0.01 eV per atom on average in the coupling's effect on the formation energy.", "The hull is built from a list of measured and predicted phases of these elements, in the same method. Most of those were relaxed by a learned potential and then loosely by DFT, which in a few left the potential's cell as it was.", "In our tests the cohesive energies of 22 transition metals missed by 0.4 eV per atom on average, and a compound carries its elements' errors in proportion.", "The states at the Fermi level are averaged over about 0.1 eV.", "The formation energy is relative to fcc Ca, fcc Pt and diamond Ge."], "values": {"formation_energy_eV_per_atom": -1.023, "energy_above_hull_meV_per_atom": 10, "cohesive_energy_eV_per_atom": 4.9, "band_gap_eV": 0.0, "states_at_fermi_level_per_eV_per_atom": 0.35, "unenhanced_sommerfeld_coefficient_mJ_per_K2_per_mol_of_atoms": 0.82, "density_g_per_cm3": 8.45, "volume_Å3_per_atom": 21.35, "magnetic_order": "none", "formation_energy_with_spin_orbit_eV_per_atom": -0.997, "band_gap_with_spin_orbit_eV": 0.0, "states_at_fermi_level_with_spin_orbit_per_eV_per_atom": 0.35, "dimensions_of_bonding": 3, "is_polar": true, "nearest_neighbours_Å": {"Pt–Ge": 2.5, "Ca–Pt": 3.03}, "neighbours": {"Ca": "6 Pt at 3.03 to 3.15 Å, 4 Ge at 3.19 to 3.64 Å and 5 Ca (2 at 3.53, 1 at 3.56 and 2 at 3.75 Å)", "Pt": "2 Ge at 2.50 and 2.51 Å (149° apart), 2 Pt at 2.82 Å and 6 Ca at 3.03 to 3.15 Å", "Ge": "4 Pt (2 at 2.50 and 2 at 2.51 Å) and 8 Ca at 3.19 to 3.64 Å [distorted icosahedron]"}, "lowest_mixture_of_other_formulas": [{"formula": "Ca4Pt4Ge3", "space_group": "C2/c", "share_of_atoms": 0.611, "formation_energy_eV_per_atom": -1.022, "structure_is_by_analogy": true}, {"formula": "Ca10Pt7Ge3", "space_group": "P6_3/mcm", "share_of_atoms": 0.222, "formation_energy_eV_per_atom": -0.977}, {"formula": "Ca2Pt3", "space_group": "Immm", "share_of_atoms": 0.167, "formation_energy_eV_per_atom": -1.006, "structure_is_from": "Alexandria"}], "energy_above_that_mixture_meV_per_atom": -13}, "structure": {"cell": {"a": 9.804, "b": 15.662, "c": 5.562}, "sites": [["Ca", "16b", 0.0836, 0.2041, 0], ["Pt", "16b", 0.0896, 0.1265, 0.5016], ["Ge", "8a", 0, 0, 0.275]], "relaxed_in": "r²SCAN", "before_relaxation": {"source": "a guess, made by putting other elements into another crystal's structure, and relaxing or resizing it with learned potentials", "space_group": "Fdd2", "cell": {"a": 9.82, "b": 15.651, "c": 5.557}, "sites": [["Ca", "16b", 0.0837, 0.2038, 0], ["Pt", "16b", 0.0884, 0.127, 0.4978], ["Ge", "8a", 0, 0, 0.2719]]}}, "notes_on_the_results": {"notes": ["The crystal lies 10 meV per atom above another structure of this formula, one from the Materials Project in space group C2/c. That structure has a formation energy of −1.033 eV per atom and 21.0 Å³ per atom, and is listed with 10 atoms in its primitive cell. On its own mesh of k-points, that structure's gap is zero in r²SCAN. The Materials Project or the COD lists a sample in that space group.", "The relaxed crystal is itself among the listed phases, one built by analogy with a form of Ca₂Pd₂Ge.", "No lower state came from starting with parallel spins."]}, "run_times": {"relaxation_and_ground_state": ["The learned potential PET-MAD, first guess at the structure, which DFT may not use (10 atoms): 7 s on 4 vCPUs (AMD EPYC).", "Our DFT code, r²SCAN single point, 5 runs (10 atoms): from 23 s (160 k-points, light settings) to 60 s (480 k-points) on 4 vCPUs (Intel Xeon), summing to 3.2 min.", "Our DFT code, r²SCAN relaxation (10 atoms, 192 k-points, 4 steps): 19 s on 16 vCPUs (Intel Xeon).", "Our DFT code, r²SCAN single point with band energies (10 atoms, 240 k-points, bands at 200 k-points): 23 s on 16 vCPUs (Intel Xeon).", "Our DFT code, r²SCAN single point with density of states (10 atoms, 96 k-points, 768-point k-mesh for the density of states): 28 s on 16 vCPUs (Intel Xeon).", "Our DFT code, r²SCAN+SOC single point with density of states (10 atoms, 96 k-points, 768-point k-mesh for the density of states): 76 s on 16 vCPUs (Intel Xeon).", "Together these used 52 vCPU-minutes."]}}